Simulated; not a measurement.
{"property": "migration barrier of a dopant or an impurity", "host": "TiO2", "host_structure": "rutile", "guest": "Ag", "defect": "interstitial Ag", "charge": 1, "unpaired_electrons": 0, "choice_of_charge": "A rough first look in r²SCAN tried the charges +2, +1 and 0, and set aside 0, for which it had no lowest form that held its carriers. This one was taken as the lowest of the rest over part of the gap. It needn't be the stable one at a given Fermi level.", "definition": "The highest point of the lowest path that was found on which the guest can travel without end in at least one direction, counted from the defect's lowest form (a form is a relaxed local minimum), at a fixed charge and spin. As for diffusion in equilibrium, the path needn't pass through that form, though a guest that starts there has to get out of it first. The guest may take a host atom's site while that atom stays beside it (within 3.3 Å for the lowest form, unless the path has a lower one, and about 4.5 Å on the way, or 0.3 Å more in the larger cell). It leaves out the energy to form the defect, and any trapping at others.", "method": "Plane-wave PAW DFT in our DFT code, on the host's r²SCAN lattice, with the supercell fixed and all atoms free. Forms were relaxed from many starts and joined by climbing-image elastic bands, in r²SCAN at 420 eV, in 72 sites with one mean-value k-point. The search then went on from its low forms and hops in 270 sites with one mean-value k-point. In all it took 77 relaxations and 53 bands in r²SCAN. r²SCAN's barrier is from single points on the deciding structures, at 520 eV with 2×2×2 k-points. HSE06's adds to each of those the change from r²SCAN to HSE06 in the 72-site cell, where both relaxed the forms and the bands. HSE06 had no search of its own. The barrier has no spin polarisation. Single points at 420 eV, with the searches' k-points, then tested the lowest form and the highest saddle against r²SCAN's triplet and, if that lay under 2.5 eV above, against a start with opposite spins. Warnings about magnetism can come from those. A charged cell has a uniform background, and no correction, which would nearly cancel in a barrier. There is no zero-point, thermal, spin–orbit or added dispersion term.", "known_errors": "Against measured barriers of interstitials, r²SCAN missed 13 in covalent semiconductors, mostly silicon, by 0.11 eV on average (at worst 0.75 too low); 5 of H, Li and He in TiO₂, SnO₂ and In₂O₃ by 0.42 eV on average (at worst 1.15 too low); and 10 loosely measured ones, most in nitrides, by 0.43 eV on average (at worst 1.15 too low). HSE06 did about as well. None was of a halogen or in HfO₂, ZrO₂ or Al₂O₃, and a measured barrier can include trapping or be along a harder direction. The search can miss a lower form or path. A second one, with other random starts and twice the effort, moved 3 of 97 barriers by over 0.1 eV. VASP, on the same structures, came within 0.02 eV of 18 r²SCAN barriers of closed-shell defects in hosts with a gap, on average, and 0.11 at worst.", "migration_barrier_eV": {"r2SCAN": 0.48, "HSE06": 0.58}, "r2SCAN_barrier_is_for_travel": "along [0 0 1]", "directions": {"about": "These are r²SCAN's as relaxed, and those by extent count from form A. Directions and planes are in the conventional cell, and stand for their equivalents, which together may span more dimensions than one path does. All but the lowest had a lighter search, and so are upper bounds.", "r2SCAN_barriers_by_extent_of_travel_eV": {"along [0 0 1]": 0.48, "in all three dimensions": 1.16}}, "path": {"about": "Structures and energies here are r²SCAN's as relaxed, before the final single points, and energies count from form A. A letter stands for all of a form's copies by symmetry, and a hop may be taken either way. Up to five of the lowest forms are listed, with those on the path. Other atoms than those named may lie well off their sites.", "forms": {"A": {"r2SCAN_energy_eV": 0.0, "is": "Ag 0.8 Å from a site of Ti, with a displaced Ti atom 2.7 Å from it. Nearest to the guest are 3 O at 2.09 to 2.10 Å and 1 O at 2.51 Å."}, "B": {"r2SCAN_energy_eV": 0.42, "is": "Ag between the sites. Nearest to the guest are 4 O at 2.12 to 2.13 Å."}, "C": {"r2SCAN_energy_eV": 0.5, "is": "Ag 0.3 Å from a site of Ti, with a displaced Ti atom 2.8 Å from it. Nearest to the guest are 6 O at 2.15 to 2.50 Å."}}, "hops": [{"hop": 1, "between": ["B", "B"], "largest_moves": "Ag by 1.5 Å", "r2SCAN_energies_along_it_eV": [0.42, 0.45, 0.48, 0.45, 0.42], "is_the_highest": true}], "a_sequence_of_hops_that_repeats": [1], "at_the_highest_saddle": "Nearest to the guest are 2 O at 2.05 Å and 4 O at 2.33 Å.", "r2SCAN_top_of_the_lowest_path_found_that_passes_through_A_as_relaxed_eV": 0.89}, "r2SCAN_as_relaxed_by_sites_in_the_supercell_eV": {"72": 0.32, "270": 0.48, "72, for the larger cell's form and saddle": 0.32}, "structures": {"about": "The cells are the host's r²SCAN ones. The atoms are those within 4.5 Å of the guest, in Å from it, as r²SCAN relaxed them. The saddle needn't lie beside the lowest form.", "space_group": "P4_2/mnm (136)", "conventional_cell_ang": [[4.597, 0.0, 0.0], [0.0, 4.597, 0.0], [0.0, 0.0, 2.953]], "supercell_ang": [[13.791, 0.0, 0.0], [0.0, 13.791, 0.0], [0.0, 0.0, 14.767]], "lowest_form": ["Ag 0.00 0.00 0.00", "O 0.66 -1.98 0.00", "O 0.23 0.84 -1.91", "O 0.23 0.84 1.91", "O -2.13 1.32 0.00", "O -1.88 -1.15 1.48", "O -1.88 -1.15 -1.48", "O 2.43 1.14 0.00", "Ti -2.70 -0.41 0.00", "O 0.65 2.93 0.00", "Ti -0.75 -0.27 2.92", "Ti -0.75 -0.27 -2.92", "Ti 1.56 2.13 1.49", "Ti 1.56 2.13 -1.49", "Ti 1.56 -2.63 -1.46", "Ti 1.56 -2.63 1.46", "O 0.60 -1.72 2.93", "O 0.60 -1.72 -2.93", "O 2.91 -1.17 -1.48", "O 2.91 -1.17 1.48", "O -2.19 1.14 2.95", "O -2.19 1.14 -2.95", "Ti 3.85 -0.23 0.00", "O 2.52 1.18 -2.99", "O 2.53 1.18 2.99", "Ti -3.09 2.22 1.52", "Ti -3.09 2.22 -1.52", "O -1.66 3.46 1.50", "O -1.66 3.46 -1.50", "O -2.14 -3.53 0.00", "O 0.18 -4.06 1.50", "O 0.18 -4.06 -1.50", "O 2.53 -3.53 0.00", "O 0.73 3.04 3.01", "O 0.73 3.04 -3.01", "O -4.00 -1.78 0.00", "Ti -3.05 -2.84 1.54", "Ti -3.05 -2.84 -1.54", "Ti -0.79 4.42 0.00"], "highest_saddle": ["Ag 0.00 0.00 0.00", "O -1.13 -1.71 0.00", "O 1.13 1.71 0.00", "O -1.52 0.96 1.48", "O 1.52 -0.96 1.48", "O 1.52 -0.96 -1.48", "O -1.52 0.96 -1.48", "Ti -2.67 0.02 0.00", "Ti 2.67 -0.02 0.00", "Ti 0.08 2.48 1.48", "Ti -0.08 -2.48 1.48", "Ti 0.08 2.48 -1.48", "Ti -0.08 -2.48 -1.48", "O -0.91 3.21 0.00", "O 0.91 -3.21 0.00", "O 0.89 1.40 2.91", "O -0.89 -1.40 2.91", "O -0.89 -1.40 -2.91", "O 0.89 1.40 -2.91", "Ti 2.23 -0.07 2.91", "Ti -2.23 0.06 2.91", "Ti -2.23 0.06 -2.92", "Ti 2.23 -0.06 -2.92", "O 3.26 0.89 1.52", "O -3.26 -0.89 1.52", "O 3.26 0.88 -1.52", "O -3.26 -0.89 -1.52", "O -3.81 1.41 0.00", "O 3.81 -1.41 0.00", "O 1.39 3.80 1.50", "O -1.39 -3.80 1.50", "O 1.39 3.80 -1.51", "O -1.39 -3.80 -1.51", "O -0.88 3.23 2.97", "O 0.88 -3.23 2.97", "O -0.88 3.23 -2.98", "O 0.88 -3.23 -2.98"]}, "warnings_in_any_run_including_those_set_aside": {"cutoff_below_recommended": "The cutoff of 420 eV is below the recommended 500 eV.", "changed_orbitals": "An atom's p, d or f electrons moved to other orbitals or atoms between two SCF runs.", "neb_end_point": "The last end point has a residual force of 0.116 eV/Å, so the barrier from this end point is underestimated.", "lost_moment": "An atom or the cell lost its initial magnetic moment."}, "run_times": ["a first look at one charge, with several r²SCAN relaxations side by side, in our DFT code (73 atoms): 240 s on 16 vCPUs (AMD EPYC).", "a stretch of the search, which is many r²SCAN relaxations and elastic bands, in our DFT code, 3 runs (73 to 271 atoms): 3,871 to 6,021 s each on 16 vCPUs (AMD EPYC).", "r²SCAN single point, in our DFT code, 2 runs (73 atoms): 12 to 16 s each on 16 vCPUs (AMD EPYC).", "r²SCAN single point, at the higher cutoff and on the finer mesh, in our DFT code, 2 runs (271 atoms): 343 to 534 s each on 16 vCPUs (AMD EPYC).", "relaxations in r²SCAN and then in HSE06, in our DFT code (73 atoms): 86 s on 16 vCPUs (AMD EPYC).", "elastic bands in r²SCAN and then in HSE06, with their ends' relaxations, in our DFT code (73 atoms): 372 s on 16 vCPUs (AMD EPYC).", "HSE06 single point, in our DFT code (73 atoms): 41 s on 16 vCPUs (AMD EPYC).", "r²SCAN single points that test a closed shell against spin-polarised states, in our DFT code (271 atoms): 817 s on 16 vCPUs (AMD EPYC).", "r²SCAN and HSE06 single points that test a closed shell against spin-polarised states, in our DFT code, 2 runs (73 atoms): 265 to 293 s each on 16 vCPUs (AMD EPYC)."]}